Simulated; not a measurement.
{"series": "Protons in whole cells of amorphous In–Sn oxides", "what_changes": "Sn's share of the cations, with the O that keeps every cation fully oxidised, and the cells' size and rate of cooling where the members' names differ in them. Size alone can do as much as a cation, since In-rich cells of 60 metal atoms quenched 2 to 3% denser than those of 72. Films of In, Ga and Zn alone, but for In₂O₃ in its smaller cells, were quenched by another version of the learned potential", "about": "These values are gathered from the members' own records, and the series may have further members that aren't given here. A pair of members is compared in the methods that have both. The methods disagree on it if two put it in opposite orders, each by more than any stated margin, and it's otherwise too close to tell if one is within that margin. Signs are counted likewise. A percentage is null where the mean size is within the margin. Agreement between methods doesn't show that they're right.", "quantities": [{"quantity": "the mean over cells of the level (+1/−1) between a cell's lowest forms, with H⁻ alone at −1, from the conduction edge, in eV", "methods_and_checks": ["Plane-wave PAW DFT, in periodic amorphous cells of 52 to 72 metal atoms that a learned potential quenched and r²SCAN relaxed. r²SCAN found the structures, and the hybrids are single points there. DD-PBE0 has 1/ε∞ of exact exchange, and HISS is a double range-separated hybrid. \"HSE06, relaxed\" is no single point, but has each structure converged again in HSE06. The hybrids ran only at each cell's weightiest sites and saddles, of which there are mostly 10 to 25. The film wasn't annealed about the proton. At −1, H may be H⁻ on metal, or a hydroxyl beside two electrons that metals trap, which in In–Ga–Zn oxides is usually the lower. The methods share their cells, so they can agree on a difference that is only the cells' scatter, and the margin is only about one standard error of a difference. A formation energy has the Fermi level at the same method's conduction edge, with the atoms at rest, counts O from ½O₂ and H from ½H₂, and has Kumagai and Oba's correction for a charge's images, as the mean over the cell's converged structures at that charge. The level is the Fermi level at which the lowest forms that were found at the two charges tie, wherever they lie in the cell. It's counted from that edge, so one in the gap is negative. Nothing that this method gives for defects in this film has been checked against measurements. Against six measured amorphous oxides with Sn or Mg, HSE06's gaps were on average 31% too narrow, and HISS's and DD-PBE0's 12 and 15% off (root mean squares). What follows is of the same method in oxides of In, Ga and Zn alone. We found no measured thermodynamic level or formation energy of this defect in an amorphous film, so those and their trends with composition are unchecked. r²SCAN and HSE06 make H a shallow donor in crystalline ZnO, In₂O₃ and β-Ga₂O₃, as H or muonium is observed to be, while DD-PBE0 and HISS put its (+1/−1) level 0.3 eV under β-Ga₂O₃'s conduction edge. In dense amorphous InGaZnO₄ each method makes the lowest H⁺ stabler than the lowest H⁻ up to the conduction edge, in all eight cells, and in HSE06 no neutral atom was stable at any of 58 sites, as measured carriers and muons imply. A hydroxyl beside two trapped electrons, which was searched after that check, is stabler than the cell's lowest H⁺ at the edge in one of them in DD-PBE0 and HISS, and in none in r²SCAN or HSE06. With no bar set, H⁻'s filled level there (at the 50 or so sites where it stood out from the valence band) was on average 27% shallower in HSE06 than a measured state that grows with H but may be OH's, and 3 to 6% deeper in HISS and DD-PBE0. Five of hydrogen's harmonic wavenumbers in crystalline ZnO and In₂O₃ were 5.3% from measured ones in r²SCAN (root mean square, with the stretches' anharmonicity taken out), which just misses our bar of 5%. HSE06's gap of amorphous InGaZnO₄ is 21% under measured ones, and DD-PBE0's and HISS's are 8 to 9% over."], "members": [{"member": "In₂O₃, in cells of 150 atoms, cooled at 30 K/ps", "note": "6 cells have it, and the standard error is about 0.03.", "r²SCAN": 1.61, "HSE06": 1.52, "DD-PBE0": 1.26, "HISS": 1.13, "HSE06, relaxed": 1.48}, {"member": "In:Sn = 9:1, in cells of 153 atoms, cooled at 30 K/ps", "note": "6 cells have it, and the standard error is about 0.06.", "r²SCAN": 1.57, "HSE06": 1.47, "DD-PBE0": 1.2, "HISS": 1.07, "HSE06, relaxed": 1.42}, {"member": "In:Sn = 5:1, in cells of 155 atoms, cooled at 30 K/ps", "note": "6 cells have it, and the standard error is about 0.05.", "r²SCAN": 1.58, "HSE06": 1.47, "DD-PBE0": 1.19, "HISS": 1.07, "HSE06, relaxed": 1.42}, {"member": "SnO₂, in cells of 156 atoms, cooled at 30 K/ps", "note": "6 cells have it, and the standard error is about 0.03.", "r²SCAN": 1.4, "HSE06": 1.29, "DD-PBE0": 0.95, "HISS": 0.93, "HSE06, relaxed": 1.23}], "agreement": {"margin": 0.08, "all methods": {"on_each_member's_sign": {"agree": 4, "disagree": 0}, "on_each_pair's_order": {"agree": 3, "disagree": 0, "too_close_to_tell": 3}}, "HSE06 against r²SCAN": {"on_each_member's_sign": {"agree": 4, "disagree": 0}, "on_each_pair's_order": {"agree": 3, "disagree": 0, "too_close_to_tell": 3}, "mean_difference": -0.103, "mean_absolute_difference_as_percent_of_the_mean_size": 6.7, "mean_absolute_difference_in_changes_between_members_as_percent_of_their_mean_size": 10.9}, "DD-PBE0 against r²SCAN": {"on_each_member's_sign": {"agree": 4, "disagree": 0}, "on_each_pair's_order": {"agree": 3, "disagree": 0, "too_close_to_tell": 3}, "mean_difference": -0.39, "mean_absolute_difference_as_percent_of_the_mean_size": 25.3, "mean_absolute_difference_in_changes_between_members_as_percent_of_their_mean_size": 50.0}, "HISS against r²SCAN": {"on_each_member's_sign": {"agree": 4, "disagree": 0}, "on_each_pair's_order": {"agree": 3, "disagree": 0, "too_close_to_tell": 3}, "mean_difference": -0.49, "mean_absolute_difference_as_percent_of_the_mean_size": 31.8, "mean_absolute_difference_in_changes_between_members_as_percent_of_their_mean_size": 21.9}, "HSE06, relaxed against r²SCAN": {"on_each_member's_sign": {"agree": 4, "disagree": 0}, "on_each_pair's_order": {"agree": 3, "disagree": 0, "too_close_to_tell": 3}, "mean_difference": -0.153, "mean_absolute_difference_as_percent_of_the_mean_size": 9.9, "mean_absolute_difference_in_changes_between_members_as_percent_of_their_mean_size": 20.3}}}, {"quantity": "the mean over cells of the level (+1/−1) between a cell's lowest forms, with the lower of H⁻ and a hydroxyl beside two trapped electrons, from the conduction edge, in eV", "methods_and_checks": ["Plane-wave PAW DFT, in periodic amorphous cells of 52 to 72 metal atoms that a learned potential quenched and r²SCAN relaxed. r²SCAN found the structures, and the hybrids are single points there. DD-PBE0 has 1/ε∞ of exact exchange, and HISS is a double range-separated hybrid. \"HSE06, relaxed\" is no single point, but has each structure converged again in HSE06. The hybrids ran only at each cell's weightiest sites and saddles, of which there are mostly 10 to 25. The film wasn't annealed about the proton. At −1, H may be H⁻ on metal, or a hydroxyl beside two electrons that metals trap, which in In–Ga–Zn oxides is usually the lower. The methods share their cells, so they can agree on a difference that is only the cells' scatter, and the margin is only about one standard error of a difference. A formation energy has the Fermi level at the same method's conduction edge, with the atoms at rest, counts O from ½O₂ and H from ½H₂, and has Kumagai and Oba's correction for a charge's images, as the mean over the cell's converged structures at that charge. The level is the Fermi level at which the lowest forms that were found at the two charges tie, wherever they lie in the cell. It's counted from that edge, so one in the gap is negative. At −1, H was also searched throughout the cell as a hydroxyl beside two electrons that metals trap, mostly by drawing two metals together as the O between them made way, or by making room for a lone pair on any Sn, Sb or Ge. That search was at (¼, ¼, ¼), and passed over any form whose undoing left the glass itself lower. Each such form has its own correction for images. It had no hops, so how fast it arises is unknown. Nothing that this method gives for defects in this film has been checked against measurements. Against six measured amorphous oxides with Sn or Mg, HSE06's gaps were on average 31% too narrow, and HISS's and DD-PBE0's 12 and 15% off (root mean squares). What follows is of the same method in oxides of In, Ga and Zn alone. We found no measured thermodynamic level or formation energy of this defect in an amorphous film, so those and their trends with composition are unchecked. r²SCAN and HSE06 make H a shallow donor in crystalline ZnO, In₂O₃ and β-Ga₂O₃, as H or muonium is observed to be, while DD-PBE0 and HISS put its (+1/−1) level 0.3 eV under β-Ga₂O₃'s conduction edge. In dense amorphous InGaZnO₄ each method makes the lowest H⁺ stabler than the lowest H⁻ up to the conduction edge, in all eight cells, and in HSE06 no neutral atom was stable at any of 58 sites, as measured carriers and muons imply. A hydroxyl beside two trapped electrons, which was searched after that check, is stabler than the cell's lowest H⁺ at the edge in one of them in DD-PBE0 and HISS, and in none in r²SCAN or HSE06. With no bar set, H⁻'s filled level there (at the 50 or so sites where it stood out from the valence band) was on average 27% shallower in HSE06 than a measured state that grows with H but may be OH's, and 3 to 6% deeper in HISS and DD-PBE0. Five of hydrogen's harmonic wavenumbers in crystalline ZnO and In₂O₃ were 5.3% from measured ones in r²SCAN (root mean square, with the stretches' anharmonicity taken out), which just misses our bar of 5%. HSE06's gap of amorphous InGaZnO₄ is 21% under measured ones, and DD-PBE0's and HISS's are 8 to 9% over."], "members": [{"member": "In₂O₃, in cells of 150 atoms, cooled at 30 K/ps", "note": "6 cells have it, and the standard error is about 0.11. In 6 of those cells it rests on a trap that is shallow in r²SCAN, and half or more of such forms ionised in a larger cell of an In–Ga–Zn oxide.", "r²SCAN": 1.33, "HSE06": 1.19, "DD-PBE0": 0.93, "HISS": 0.85, "HSE06, relaxed": 1.13}, {"member": "In:Sn = 9:1, in cells of 153 atoms, cooled at 30 K/ps", "note": "6 cells have it, and the standard error is about 0.03. In 3 of those cells it rests on a trap that is shallow in r²SCAN, and half or more of such forms ionised in a larger cell of an In–Ga–Zn oxide.", "r²SCAN": 1.29, "HSE06": 1.16, "DD-PBE0": 0.88, "HISS": 0.85, "HSE06, relaxed": 1.11}, {"member": "In:Sn = 5:1, in cells of 155 atoms, cooled at 30 K/ps", "note": "6 cells have it, and the standard error is about 0.09. In 4 of those cells it rests on a trap that is shallow in r²SCAN, and half or more of such forms ionised in a larger cell of an In–Ga–Zn oxide.", "r²SCAN": 1.24, "HSE06": 1.1, "DD-PBE0": 0.83, "HISS": 0.75, "HSE06, relaxed": 1.06}, {"member": "SnO₂, in cells of 156 atoms, cooled at 30 K/ps", "note": "6 cells have it, and the standard error is about 0.06. In 2 of those cells it rests on a trap that is shallow in r²SCAN, and half or more of such forms ionised in a larger cell of an In–Ga–Zn oxide.", "r²SCAN": 0.77, "HSE06": 0.65, "DD-PBE0": 0.32, "HISS": 0.37, "HSE06, relaxed": 0.6}], "agreement": {"margin": 0.16, "all methods": {"on_each_member's_sign": {"agree": 4, "disagree": 0}, "on_each_pair's_order": {"agree": 3, "disagree": 0, "too_close_to_tell": 3}}, "HSE06 against r²SCAN": {"on_each_member's_sign": {"agree": 4, "disagree": 0}, "on_each_pair's_order": {"agree": 3, "disagree": 0, "too_close_to_tell": 3}, "mean_difference": -0.133, "mean_absolute_difference_as_percent_of_the_mean_size": 11.4, "mean_absolute_difference_in_changes_between_members_as_percent_of_their_mean_size": 4.0}, "DD-PBE0 against r²SCAN": {"on_each_member's_sign": {"agree": 4, "disagree": 0}, "on_each_pair's_order": {"agree": 3, "disagree": 0, "too_close_to_tell": 3}, "mean_difference": -0.418, "mean_absolute_difference_as_percent_of_the_mean_size": 36.1, "mean_absolute_difference_in_changes_between_members_as_percent_of_their_mean_size": 8.7}, "HISS against r²SCAN": {"on_each_member's_sign": {"agree": 4, "disagree": 0}, "on_each_pair's_order": {"agree": 3, "disagree": 0, "too_close_to_tell": 3}, "mean_difference": -0.453, "mean_absolute_difference_as_percent_of_the_mean_size": 39.1, "mean_absolute_difference_in_changes_between_members_as_percent_of_their_mean_size": 17.9}, "HSE06, relaxed against r²SCAN": {"on_each_member's_sign": {"agree": 4, "disagree": 0}, "on_each_pair's_order": {"agree": 3, "disagree": 0, "too_close_to_tell": 3}, "mean_difference": -0.183, "mean_absolute_difference_as_percent_of_the_mean_size": 15.8, "mean_absolute_difference_in_changes_between_members_as_percent_of_their_mean_size": 5.2}}}, {"quantity": "the mean over cells of a cell's lowest formation energy at charge +1, with the Fermi level at the conduction edge, in eV", "methods_and_checks": ["Plane-wave PAW DFT, in periodic amorphous cells of 52 to 72 metal atoms that a learned potential quenched and r²SCAN relaxed. r²SCAN found the structures, and the hybrids are single points there. DD-PBE0 has 1/ε∞ of exact exchange, and HISS is a double range-separated hybrid. \"HSE06, relaxed\" is no single point, but has each structure converged again in HSE06. The hybrids ran only at each cell's weightiest sites and saddles, of which there are mostly 10 to 25. The film wasn't annealed about the proton. At −1, H may be H⁻ on metal, or a hydroxyl beside two electrons that metals trap, which in In–Ga–Zn oxides is usually the lower. The methods share their cells, so they can agree on a difference that is only the cells' scatter, and the margin is only about one standard error of a difference. A formation energy has the Fermi level at the same method's conduction edge, with the atoms at rest, counts O from ½O₂ and H from ½H₂, and has Kumagai and Oba's correction for a charge's images, as the mean over the cell's converged structures at that charge. The level is the Fermi level at which the lowest forms that were found at the two charges tie, wherever they lie in the cell. It's counted from that edge, so one in the gap is negative. Nothing that this method gives for defects in this film has been checked against measurements. Against six measured amorphous oxides with Sn or Mg, HSE06's gaps were on average 31% too narrow, and HISS's and DD-PBE0's 12 and 15% off (root mean squares). What follows is of the same method in oxides of In, Ga and Zn alone. We found no measured thermodynamic level or formation energy of this defect in an amorphous film, so those and their trends with composition are unchecked. r²SCAN and HSE06 make H a shallow donor in crystalline ZnO, In₂O₃ and β-Ga₂O₃, as H or muonium is observed to be, while DD-PBE0 and HISS put its (+1/−1) level 0.3 eV under β-Ga₂O₃'s conduction edge. In dense amorphous InGaZnO₄ each method makes the lowest H⁺ stabler than the lowest H⁻ up to the conduction edge, in all eight cells, and in HSE06 no neutral atom was stable at any of 58 sites, as measured carriers and muons imply. A hydroxyl beside two trapped electrons, which was searched after that check, is stabler than the cell's lowest H⁺ at the edge in one of them in DD-PBE0 and HISS, and in none in r²SCAN or HSE06. With no bar set, H⁻'s filled level there (at the 50 or so sites where it stood out from the valence band) was on average 27% shallower in HSE06 than a measured state that grows with H but may be OH's, and 3 to 6% deeper in HISS and DD-PBE0. Five of hydrogen's harmonic wavenumbers in crystalline ZnO and In₂O₃ were 5.3% from measured ones in r²SCAN (root mean square, with the stretches' anharmonicity taken out), which just misses our bar of 5%. HSE06's gap of amorphous InGaZnO₄ is 21% under measured ones, and DD-PBE0's and HISS's are 8 to 9% over."], "members": [{"member": "In₂O₃, in cells of 150 atoms, cooled at 30 K/ps", "note": "6 cells have it, and the standard error is about 0.04.", "r²SCAN": -1.79, "HSE06": -1.73, "DD-PBE0": -1.47, "HISS": -1.43, "HSE06, relaxed": -1.69}, {"member": "In:Sn = 9:1, in cells of 153 atoms, cooled at 30 K/ps", "note": "6 cells have it, and the standard error is about 0.08.", "r²SCAN": -1.71, "HSE06": -1.61, "DD-PBE0": -1.34, "HISS": -1.31, "HSE06, relaxed": -1.57}, {"member": "In:Sn = 5:1, in cells of 155 atoms, cooled at 30 K/ps", "note": "6 cells have it, and the standard error is about 0.03.", "r²SCAN": -1.88, "HSE06": -1.79, "DD-PBE0": -1.51, "HISS": -1.48, "HSE06, relaxed": -1.74}, {"member": "SnO₂, in cells of 156 atoms, cooled at 30 K/ps", "note": "6 cells have it, and the standard error is about 0.05.", "r²SCAN": -1.98, "HSE06": -1.87, "DD-PBE0": -1.54, "HISS": -1.61, "HSE06, relaxed": -1.82}], "agreement": {"margin": 0.11, "all methods": {"on_each_member's_sign": {"agree": 4, "disagree": 0}, "on_each_pair's_order": {"agree": 2, "disagree": 0, "too_close_to_tell": 4}}, "HSE06 against r²SCAN": {"on_each_member's_sign": {"agree": 4, "disagree": 0}, "on_each_pair's_order": {"agree": 3, "disagree": 0, "too_close_to_tell": 3}, "mean_difference": 0.09, "mean_absolute_difference_as_percent_of_the_mean_size": 4.9, "mean_absolute_difference_in_changes_between_members_as_percent_of_their_mean_size": 17.8}, "DD-PBE0 against r²SCAN": {"on_each_member's_sign": {"agree": 4, "disagree": 0}, "on_each_pair's_order": {"agree": 2, "disagree": 0, "too_close_to_tell": 4}, "mean_difference": 0.375, "mean_absolute_difference_as_percent_of_the_mean_size": 20.4, "mean_absolute_difference_in_changes_between_members_as_percent_of_their_mean_size": 40.0}, "HISS against r²SCAN": {"on_each_member's_sign": {"agree": 4, "disagree": 0}, "on_each_pair's_order": {"agree": 3, "disagree": 0, "too_close_to_tell": 3}, "mean_difference": 0.382, "mean_absolute_difference_as_percent_of_the_mean_size": 20.8, "mean_absolute_difference_in_changes_between_members_as_percent_of_their_mean_size": 16.7}, "HSE06, relaxed against r²SCAN": {"on_each_member's_sign": {"agree": 4, "disagree": 0}, "on_each_pair's_order": {"agree": 3, "disagree": 0, "too_close_to_tell": 3}, "mean_difference": 0.135, "mean_absolute_difference_as_percent_of_the_mean_size": 7.3, "mean_absolute_difference_in_changes_between_members_as_percent_of_their_mean_size": 20.0}}}, {"quantity": "the mean over cells of a cell's lowest formation energy at charge −1 as H⁻, with the Fermi level at the conduction edge, in eV", "methods_and_checks": ["Plane-wave PAW DFT, in periodic amorphous cells of 52 to 72 metal atoms that a learned potential quenched and r²SCAN relaxed. r²SCAN found the structures, and the hybrids are single points there. DD-PBE0 has 1/ε∞ of exact exchange, and HISS is a double range-separated hybrid. \"HSE06, relaxed\" is no single point, but has each structure converged again in HSE06. The hybrids ran only at each cell's weightiest sites and saddles, of which there are mostly 10 to 25. The film wasn't annealed about the proton. At −1, H may be H⁻ on metal, or a hydroxyl beside two electrons that metals trap, which in In–Ga–Zn oxides is usually the lower. The methods share their cells, so they can agree on a difference that is only the cells' scatter, and the margin is only about one standard error of a difference. A formation energy has the Fermi level at the same method's conduction edge, with the atoms at rest, counts O from ½O₂ and H from ½H₂, and has Kumagai and Oba's correction for a charge's images, as the mean over the cell's converged structures at that charge. The level is the Fermi level at which the lowest forms that were found at the two charges tie, wherever they lie in the cell. It's counted from that edge, so one in the gap is negative. Nothing that this method gives for defects in this film has been checked against measurements. Against six measured amorphous oxides with Sn or Mg, HSE06's gaps were on average 31% too narrow, and HISS's and DD-PBE0's 12 and 15% off (root mean squares). What follows is of the same method in oxides of In, Ga and Zn alone. We found no measured thermodynamic level or formation energy of this defect in an amorphous film, so those and their trends with composition are unchecked. r²SCAN and HSE06 make H a shallow donor in crystalline ZnO, In₂O₃ and β-Ga₂O₃, as H or muonium is observed to be, while DD-PBE0 and HISS put its (+1/−1) level 0.3 eV under β-Ga₂O₃'s conduction edge. In dense amorphous InGaZnO₄ each method makes the lowest H⁺ stabler than the lowest H⁻ up to the conduction edge, in all eight cells, and in HSE06 no neutral atom was stable at any of 58 sites, as measured carriers and muons imply. A hydroxyl beside two trapped electrons, which was searched after that check, is stabler than the cell's lowest H⁺ at the edge in one of them in DD-PBE0 and HISS, and in none in r²SCAN or HSE06. With no bar set, H⁻'s filled level there (at the 50 or so sites where it stood out from the valence band) was on average 27% shallower in HSE06 than a measured state that grows with H but may be OH's, and 3 to 6% deeper in HISS and DD-PBE0. Five of hydrogen's harmonic wavenumbers in crystalline ZnO and In₂O₃ were 5.3% from measured ones in r²SCAN (root mean square, with the stretches' anharmonicity taken out), which just misses our bar of 5%. HSE06's gap of amorphous InGaZnO₄ is 21% under measured ones, and DD-PBE0's and HISS's are 8 to 9% over."], "members": [{"member": "In₂O₃, in cells of 150 atoms, cooled at 30 K/ps", "note": "6 cells have it, and the standard error is about 0.10.", "r²SCAN": 1.42, "HSE06": 1.31, "DD-PBE0": 1.05, "HISS": 0.83, "HSE06, relaxed": 1.26}, {"member": "In:Sn = 9:1, in cells of 153 atoms, cooled at 30 K/ps", "note": "6 cells have it, and the standard error is about 0.08.", "r²SCAN": 1.44, "HSE06": 1.34, "DD-PBE0": 1.06, "HISS": 0.83, "HSE06, relaxed": 1.28}, {"member": "In:Sn = 5:1, in cells of 155 atoms, cooled at 30 K/ps", "note": "6 cells have it, and the standard error is about 0.13.", "r²SCAN": 1.28, "HSE06": 1.15, "DD-PBE0": 0.87, "HISS": 0.66, "HSE06, relaxed": 1.11}, {"member": "SnO₂, in cells of 156 atoms, cooled at 30 K/ps", "note": "6 cells have it, and the standard error is about 0.10.", "r²SCAN": 0.83, "HSE06": 0.71, "DD-PBE0": 0.35, "HISS": 0.25, "HSE06, relaxed": 0.64}], "agreement": {"margin": 0.18, "all methods": {"on_each_member's_sign": {"agree": 4, "disagree": 0}, "on_each_pair's_order": {"agree": 3, "disagree": 0, "too_close_to_tell": 3}}, "HSE06 against r²SCAN": {"on_each_member's_sign": {"agree": 4, "disagree": 0}, "on_each_pair's_order": {"agree": 3, "disagree": 0, "too_close_to_tell": 3}, "mean_difference": -0.115, "mean_absolute_difference_as_percent_of_the_mean_size": 9.3, "mean_absolute_difference_in_changes_between_members_as_percent_of_their_mean_size": 5.1}, "DD-PBE0 against r²SCAN": {"on_each_member's_sign": {"agree": 4, "disagree": 0}, "on_each_pair's_order": {"agree": 3, "disagree": 0, "too_close_to_tell": 3}, "mean_difference": -0.41, "mean_absolute_difference_as_percent_of_the_mean_size": 33.0, "mean_absolute_difference_in_changes_between_members_as_percent_of_their_mean_size": 18.3}, "HISS against r²SCAN": {"on_each_member's_sign": {"agree": 4, "disagree": 0}, "on_each_pair's_order": {"agree": 3, "disagree": 0, "too_close_to_tell": 3}, "mean_difference": -0.6, "mean_absolute_difference_as_percent_of_the_mean_size": 48.3, "mean_absolute_difference_in_changes_between_members_as_percent_of_their_mean_size": 7.1}, "HSE06, relaxed against r²SCAN": {"on_each_member's_sign": {"agree": 4, "disagree": 0}, "on_each_pair's_order": {"agree": 3, "disagree": 0, "too_close_to_tell": 3}, "mean_difference": -0.17, "mean_absolute_difference_as_percent_of_the_mean_size": 13.7, "mean_absolute_difference_in_changes_between_members_as_percent_of_their_mean_size": 5.1}}}, {"quantity": "the mean over cells of the long-range barrier at charge +1, in eV", "methods_and_checks": ["Plane-wave PAW DFT, in periodic amorphous cells of 52 to 72 metal atoms that a learned potential quenched and r²SCAN relaxed. r²SCAN found the structures, and the hybrids are single points there. DD-PBE0 has 1/ε∞ of exact exchange, and HISS is a double range-separated hybrid. \"HSE06, relaxed\" is no single point, but has each structure converged again in HSE06. The hybrids ran only at each cell's weightiest sites and saddles, of which there are mostly 10 to 25. The film wasn't annealed about the proton. At −1, H may be H⁻ on metal, or a hydroxyl beside two electrons that metals trap, which in In–Ga–Zn oxides is usually the lower. The methods share their cells, so they can agree on a difference that is only the cells' scatter, and the margin is only about one standard error of a difference. D is the diffusivity of one defect of charge +1 on a cell's network of hops, and the barrier is that of the lowest way across it. D at the edge is for the Fermi level at the conduction edge, if the proton freely becomes the cell's lowest hydride or, where that was searched, its lowest hydroxyl beside two trapped electrons, which are assumed not to move. It counts H's own three modes in each. A hydride can in fact hop, which may raise it by several decades where the (+1/−1) level is in the gap, while a lower form at −1 would lower it. Nothing that this method gives for defects in this film has been checked against measurements. Against six measured amorphous oxides with Sn or Mg, HSE06's gaps were on average 31% too narrow, and HISS's and DD-PBE0's 12 and 15% off (root mean squares). What follows is of the same method in oxides of In, Ga and Zn alone. For H⁺ in crystalline In₂O₃, HSE06's diffusivity at 450 °C was 6 times the measured one, within our bar of 30 times, but its activation energy was 44% (0.21 eV) too high, which misses our bar of 25%. In amorphous InGaZnO₄, HSE06's diffusivity (a geometric mean of eight cells) was off from four measured ones by a factor of 12 (from the logarithms' root mean square), within the bar of 30, being about 12 times too low at 100 °C and 19 times too high at 400. Its activation energy was 54% (0.44 eV) over the slope through those four, which misses the bar of 25%, and the other methods' were 46 to 68% over. The search was widened after the first comparison, in which HSE06 had a factor of 14 and 61%. The four are from one study, by way of a later paper's figure, of films rich in H whose ratio we took to be 1:1:1, and don't lie on one line: deuterium's slope up to 200 °C is 0.89 eV, and H's from 300 °C is 1.29. In crystalline ZnO, where we set no bar as measured slopes disagree, HSE06's diffusivity at 300 °C was about 85 times two measured ones, which traps may lower. Models of films' anneals and transistors' drift that were built on like calculations have missed their tests against measurements."], "members": [{"member": "In₂O₃, in cells of 150 atoms, cooled at 30 K/ps", "note": "6 cells have it, and the standard error is about 0.04.", "r²SCAN": 1.33, "HSE06": 1.36, "DD-PBE0": 1.35, "HISS": 1.4, "HSE06, relaxed": 1.35}, {"member": "In:Sn = 9:1, in cells of 153 atoms, cooled at 30 K/ps", "note": "6 cells have it, and the standard error is about 0.07.", "r²SCAN": 1.25, "HSE06": 1.24, "DD-PBE0": 1.24, "HISS": 1.33, "HSE06, relaxed": 1.25}, {"member": "In:Sn = 5:1, in cells of 155 atoms, cooled at 30 K/ps", "note": "6 cells have it, and the standard error is about 0.04.", "r²SCAN": 1.36, "HSE06": 1.41, "DD-PBE0": 1.41, "HISS": 1.56, "HSE06, relaxed": 1.4}, {"member": "SnO₂, in cells of 156 atoms, cooled at 30 K/ps", "note": "6 cells have it, and the standard error is about 0.08.", "r²SCAN": 1.31, "HSE06": 1.32, "DD-PBE0": 1.33, "HISS": 1.41, "HSE06, relaxed": 1.32}], "agreement": {"margin": 0.11, "all methods": {"on_each_member's_sign": {"agree": 4, "disagree": 0}, "on_each_pair's_order": {"agree": 0, "disagree": 0, "too_close_to_tell": 6}}, "HSE06 against r²SCAN": {"on_each_member's_sign": {"agree": 4, "disagree": 0}, "on_each_pair's_order": {"agree": 0, "disagree": 0, "too_close_to_tell": 6}, "mean_difference": 0.02, "mean_absolute_difference_as_percent_of_the_mean_size": 1.9, "mean_absolute_difference_in_changes_between_members_as_percent_of_their_mean_size": null}, "DD-PBE0 against r²SCAN": {"on_each_member's_sign": {"agree": 4, "disagree": 0}, "on_each_pair's_order": {"agree": 0, "disagree": 0, "too_close_to_tell": 6}, "mean_difference": 0.02, "mean_absolute_difference_as_percent_of_the_mean_size": 1.9, "mean_absolute_difference_in_changes_between_members_as_percent_of_their_mean_size": null}, "HISS against r²SCAN": {"on_each_member's_sign": {"agree": 4, "disagree": 0}, "on_each_pair's_order": {"agree": 0, "disagree": 0, "too_close_to_tell": 6}, "mean_difference": 0.112, "mean_absolute_difference_as_percent_of_the_mean_size": 8.6, "mean_absolute_difference_in_changes_between_members_as_percent_of_their_mean_size": null}, "HSE06, relaxed against r²SCAN": {"on_each_member's_sign": {"agree": 4, "disagree": 0}, "on_each_pair's_order": {"agree": 0, "disagree": 0, "too_close_to_tell": 6}, "mean_difference": 0.0175, "mean_absolute_difference_as_percent_of_the_mean_size": 1.3, "mean_absolute_difference_in_changes_between_members_as_percent_of_their_mean_size": null}}}, {"quantity": "the mean over cells of the formation energy at charge +1 at the top of the lowest way of hops across a cell, with the Fermi level at the conduction edge, in eV", "methods_and_checks": ["Plane-wave PAW DFT, in periodic amorphous cells of 52 to 72 metal atoms that a learned potential quenched and r²SCAN relaxed. r²SCAN found the structures, and the hybrids are single points there. DD-PBE0 has 1/ε∞ of exact exchange, and HISS is a double range-separated hybrid. \"HSE06, relaxed\" is no single point, but has each structure converged again in HSE06. The hybrids ran only at each cell's weightiest sites and saddles, of which there are mostly 10 to 25. The film wasn't annealed about the proton. At −1, H may be H⁻ on metal, or a hydroxyl beside two electrons that metals trap, which in In–Ga–Zn oxides is usually the lower. The methods share their cells, so they can agree on a difference that is only the cells' scatter, and the margin is only about one standard error of a difference. A formation energy has the Fermi level at the same method's conduction edge, with the atoms at rest, counts O from ½O₂ and H from ½H₂, and has Kumagai and Oba's correction for a charge's images, as the mean over the cell's converged structures at that charge. The level is the Fermi level at which the lowest forms that were found at the two charges tie, wherever they lie in the cell. It's counted from that edge, so one in the gap is negative. Nothing that this method gives for defects in this film has been checked against measurements. Against six measured amorphous oxides with Sn or Mg, HSE06's gaps were on average 31% too narrow, and HISS's and DD-PBE0's 12 and 15% off (root mean squares). What follows is of the same method in oxides of In, Ga and Zn alone. For H⁺ in crystalline In₂O₃, HSE06's diffusivity at 450 °C was 6 times the measured one, within our bar of 30 times, but its activation energy was 44% (0.21 eV) too high, which misses our bar of 25%. In amorphous InGaZnO₄, HSE06's diffusivity (a geometric mean of eight cells) was off from four measured ones by a factor of 12 (from the logarithms' root mean square), within the bar of 30, being about 12 times too low at 100 °C and 19 times too high at 400. Its activation energy was 54% (0.44 eV) over the slope through those four, which misses the bar of 25%, and the other methods' were 46 to 68% over. The search was widened after the first comparison, in which HSE06 had a factor of 14 and 61%. The four are from one study, by way of a later paper's figure, of films rich in H whose ratio we took to be 1:1:1, and don't lie on one line: deuterium's slope up to 200 °C is 0.89 eV, and H's from 300 °C is 1.29. In crystalline ZnO, where we set no bar as measured slopes disagree, HSE06's diffusivity at 300 °C was about 85 times two measured ones, which traps may lower. Models of films' anneals and transistors' drift that were built on like calculations have missed their tests against measurements."], "members": [{"member": "In₂O₃, in cells of 150 atoms, cooled at 30 K/ps", "note": "6 cells have it, and the standard error is about 0.03.", "r²SCAN": -0.46, "HSE06": -0.38, "DD-PBE0": -0.12, "HISS": -0.03, "HSE06, relaxed": -0.34}, {"member": "In:Sn = 9:1, in cells of 153 atoms, cooled at 30 K/ps", "note": "6 cells have it, and the standard error is about 0.05.", "r²SCAN": -0.46, "HSE06": -0.37, "DD-PBE0": -0.09, "HISS": 0.02, "HSE06, relaxed": -0.32}, {"member": "In:Sn = 5:1, in cells of 155 atoms, cooled at 30 K/ps", "note": "6 cells have it, and the standard error is about 0.03.", "r²SCAN": -0.52, "HSE06": -0.38, "DD-PBE0": -0.1, "HISS": 0.07, "HSE06, relaxed": -0.34}, {"member": "SnO₂, in cells of 156 atoms, cooled at 30 K/ps", "note": "6 cells have it, and the standard error is about 0.06.", "r²SCAN": -0.67, "HSE06": -0.55, "DD-PBE0": -0.21, "HISS": -0.2, "HSE06, relaxed": -0.5}], "agreement": {"margin": 0.09, "all methods": {"on_each_member's_sign": {"agree": 1, "disagree": 0, "too_close_to_tell": 3}, "on_each_pair's_order": {"agree": 2, "disagree": 0, "too_close_to_tell": 4}}, "HSE06 against r²SCAN": {"on_each_member's_sign": {"agree": 4, "disagree": 0}, "on_each_pair's_order": {"agree": 3, "disagree": 0, "too_close_to_tell": 3}, "mean_difference": 0.108, "mean_absolute_difference_as_percent_of_the_mean_size": 20.4, "mean_absolute_difference_in_changes_between_members_as_percent_of_their_mean_size": 30.4}, "DD-PBE0 against r²SCAN": {"on_each_member's_sign": {"agree": 3, "disagree": 0, "too_close_to_tell": 1}, "on_each_pair's_order": {"agree": 2, "disagree": 0, "too_close_to_tell": 4}, "mean_difference": 0.398, "mean_absolute_difference_as_percent_of_the_mean_size": 75.4, "mean_absolute_difference_in_changes_between_members_as_percent_of_their_mean_size": 59.4}, "HISS against r²SCAN": {"on_each_member's_sign": {"agree": 1, "disagree": 0, "too_close_to_tell": 3}, "on_each_pair's_order": {"agree": 3, "disagree": 0, "too_close_to_tell": 3}, "mean_difference": 0.493, "mean_absolute_difference_as_percent_of_the_mean_size": 93.4, "mean_absolute_difference_in_changes_between_members_as_percent_of_their_mean_size": 71.0}, "HSE06, relaxed against r²SCAN": {"on_each_member's_sign": {"agree": 4, "disagree": 0}, "on_each_pair's_order": {"agree": 3, "disagree": 0, "too_close_to_tell": 3}, "mean_difference": 0.153, "mean_absolute_difference_as_percent_of_the_mean_size": 28.9, "mean_absolute_difference_in_changes_between_members_as_percent_of_their_mean_size": 30.4}}}, {"quantity": "the mean over cells of log10 of D, in cm²/s, at 300 °C", "methods_and_checks": ["Plane-wave PAW DFT, in periodic amorphous cells of 52 to 72 metal atoms that a learned potential quenched and r²SCAN relaxed. r²SCAN found the structures, and the hybrids are single points there. DD-PBE0 has 1/ε∞ of exact exchange, and HISS is a double range-separated hybrid. \"HSE06, relaxed\" is no single point, but has each structure converged again in HSE06. The hybrids ran only at each cell's weightiest sites and saddles, of which there are mostly 10 to 25. The film wasn't annealed about the proton. At −1, H may be H⁻ on metal, or a hydroxyl beside two electrons that metals trap, which in In–Ga–Zn oxides is usually the lower. The methods share their cells, so they can agree on a difference that is only the cells' scatter, and the margin is only about one standard error of a difference. D is the diffusivity of one defect of charge +1 on a cell's network of hops, and the barrier is that of the lowest way across it. D at the edge is for the Fermi level at the conduction edge, if the proton freely becomes the cell's lowest hydride or, where that was searched, its lowest hydroxyl beside two trapped electrons, which are assumed not to move. It counts H's own three modes in each. A hydride can in fact hop, which may raise it by several decades where the (+1/−1) level is in the gap, while a lower form at −1 would lower it. Nothing that this method gives for defects in this film has been checked against measurements. Against six measured amorphous oxides with Sn or Mg, HSE06's gaps were on average 31% too narrow, and HISS's and DD-PBE0's 12 and 15% off (root mean squares). What follows is of the same method in oxides of In, Ga and Zn alone. For H⁺ in crystalline In₂O₃, HSE06's diffusivity at 450 °C was 6 times the measured one, within our bar of 30 times, but its activation energy was 44% (0.21 eV) too high, which misses our bar of 25%. In amorphous InGaZnO₄, HSE06's diffusivity (a geometric mean of eight cells) was off from four measured ones by a factor of 12 (from the logarithms' root mean square), within the bar of 30, being about 12 times too low at 100 °C and 19 times too high at 400. Its activation energy was 54% (0.44 eV) over the slope through those four, which misses the bar of 25%, and the other methods' were 46 to 68% over. The search was widened after the first comparison, in which HSE06 had a factor of 14 and 61%. The four are from one study, by way of a later paper's figure, of films rich in H whose ratio we took to be 1:1:1, and don't lie on one line: deuterium's slope up to 200 °C is 0.89 eV, and H's from 300 °C is 1.29. In crystalline ZnO, where we set no bar as measured slopes disagree, HSE06's diffusivity at 300 °C was about 85 times two measured ones, which traps may lower. Models of films' anneals and transistors' drift that were built on like calculations have missed their tests against measurements."], "members": [{"member": "In₂O₃, in cells of 150 atoms, cooled at 30 K/ps", "note": "6 cells have it, and the standard error is about 0.4.", "r²SCAN": -12.6, "HSE06": -12.5, "DD-PBE0": -12.5, "HISS": -12.9, "HSE06, relaxed": -12.3}, {"member": "In:Sn = 9:1, in cells of 153 atoms, cooled at 30 K/ps", "note": "6 cells have it, and the standard error is about 0.4.", "r²SCAN": -12.3, "HSE06": -11.8, "DD-PBE0": -11.8, "HISS": -12.2, "HSE06, relaxed": -11.7}, {"member": "In:Sn = 5:1, in cells of 155 atoms, cooled at 30 K/ps", "note": "6 cells have it, and the standard error is about 0.4.", "r²SCAN": -13.1, "HSE06": -13.1, "DD-PBE0": -13.2, "HISS": -13.8, "HSE06, relaxed": -13.0}, {"member": "SnO₂, in cells of 156 atoms, cooled at 30 K/ps", "note": "6 cells have it, and the standard error is about 0.6.", "r²SCAN": -12.4, "HSE06": -12.7, "DD-PBE0": -12.7, "HISS": -13.5, "HSE06, relaxed": -12.7}], "agreement": {"margin": 0.79, "all methods": {"on_each_member's_sign": {"agree": 4, "disagree": 0}, "on_each_pair's_order": {"agree": 1, "disagree": 0, "too_close_to_tell": 5}}, "HSE06 against r²SCAN": {"on_each_member's_sign": {"agree": 4, "disagree": 0}, "on_each_pair's_order": {"agree": 1, "disagree": 0, "too_close_to_tell": 5}, "mean_difference": 0.075, "mean_absolute_difference_as_percent_of_the_mean_size": 1.8, "mean_absolute_difference_in_changes_between_members_as_percent_of_their_mean_size": null}, "DD-PBE0 against r²SCAN": {"on_each_member's_sign": {"agree": 4, "disagree": 0}, "on_each_pair's_order": {"agree": 1, "disagree": 0, "too_close_to_tell": 5}, "mean_difference": 0.05, "mean_absolute_difference_as_percent_of_the_mean_size": 2.0, "mean_absolute_difference_in_changes_between_members_as_percent_of_their_mean_size": null}, "HISS against r²SCAN": {"on_each_member's_sign": {"agree": 4, "disagree": 0}, "on_each_pair's_order": {"agree": 1, "disagree": 0, "too_close_to_tell": 5}, "mean_difference": -0.5, "mean_absolute_difference_as_percent_of_the_mean_size": 4.4, "mean_absolute_difference_in_changes_between_members_as_percent_of_their_mean_size": null}, "HSE06, relaxed against r²SCAN": {"on_each_member's_sign": {"agree": 4, "disagree": 0}, "on_each_pair's_order": {"agree": 1, "disagree": 0, "too_close_to_tell": 5}, "mean_difference": 0.175, "mean_absolute_difference_as_percent_of_the_mean_size": 2.6, "mean_absolute_difference_in_changes_between_members_as_percent_of_their_mean_size": null}}}, {"quantity": "the mean over cells of log10 of D at the edge, in cm²/s, at 300 °C", "methods_and_checks": ["Plane-wave PAW DFT, in periodic amorphous cells of 52 to 72 metal atoms that a learned potential quenched and r²SCAN relaxed. r²SCAN found the structures, and the hybrids are single points there. DD-PBE0 has 1/ε∞ of exact exchange, and HISS is a double range-separated hybrid. \"HSE06, relaxed\" is no single point, but has each structure converged again in HSE06. The hybrids ran only at each cell's weightiest sites and saddles, of which there are mostly 10 to 25. The film wasn't annealed about the proton. At −1, H may be H⁻ on metal, or a hydroxyl beside two electrons that metals trap, which in In–Ga–Zn oxides is usually the lower. The methods share their cells, so they can agree on a difference that is only the cells' scatter, and the margin is only about one standard error of a difference. D is the diffusivity of one defect of charge +1 on a cell's network of hops, and the barrier is that of the lowest way across it. D at the edge is for the Fermi level at the conduction edge, if the proton freely becomes the cell's lowest hydride or, where that was searched, its lowest hydroxyl beside two trapped electrons, which are assumed not to move. It counts H's own three modes in each. A hydride can in fact hop, which may raise it by several decades where the (+1/−1) level is in the gap, while a lower form at −1 would lower it. Nothing that this method gives for defects in this film has been checked against measurements. Against six measured amorphous oxides with Sn or Mg, HSE06's gaps were on average 31% too narrow, and HISS's and DD-PBE0's 12 and 15% off (root mean squares). What follows is of the same method in oxides of In, Ga and Zn alone. For H⁺ in crystalline In₂O₃, HSE06's diffusivity at 450 °C was 6 times the measured one, within our bar of 30 times, but its activation energy was 44% (0.21 eV) too high, which misses our bar of 25%. In amorphous InGaZnO₄, HSE06's diffusivity (a geometric mean of eight cells) was off from four measured ones by a factor of 12 (from the logarithms' root mean square), within the bar of 30, being about 12 times too low at 100 °C and 19 times too high at 400. Its activation energy was 54% (0.44 eV) over the slope through those four, which misses the bar of 25%, and the other methods' were 46 to 68% over. The search was widened after the first comparison, in which HSE06 had a factor of 14 and 61%. The four are from one study, by way of a later paper's figure, of films rich in H whose ratio we took to be 1:1:1, and don't lie on one line: deuterium's slope up to 200 °C is 0.89 eV, and H's from 300 °C is 1.29. In crystalline ZnO, where we set no bar as measured slopes disagree, HSE06's diffusivity at 300 °C was about 85 times two measured ones, which traps may lower. Models of films' anneals and transistors' drift that were built on like calculations have missed their tests against measurements."], "members": [{"member": "In₂O₃, in cells of 150 atoms, cooled at 30 K/ps", "note": "6 cells have it, and the standard error is about 0.4.", "r²SCAN": -12.6, "HSE06": -12.5, "DD-PBE0": -12.5, "HISS": -12.9, "HSE06, relaxed": -12.3}, {"member": "In:Sn = 9:1, in cells of 153 atoms, cooled at 30 K/ps", "note": "6 cells have it, and the standard error is about 0.4.", "r²SCAN": -12.3, "HSE06": -11.8, "DD-PBE0": -11.8, "HISS": -12.2, "HSE06, relaxed": -11.7}, {"member": "In:Sn = 5:1, in cells of 155 atoms, cooled at 30 K/ps", "note": "6 cells have it, and the standard error is about 0.4.", "r²SCAN": -13.1, "HSE06": -13.1, "DD-PBE0": -13.2, "HISS": -13.8, "HSE06, relaxed": -13.0}, {"member": "SnO₂, in cells of 156 atoms, cooled at 30 K/ps", "note": "6 cells have it, and the standard error is about 0.6.", "r²SCAN": -12.4, "HSE06": -12.7, "DD-PBE0": -12.7, "HISS": -13.5, "HSE06, relaxed": -12.7}], "agreement": {"margin": 0.79, "all methods": {"on_each_member's_sign": {"agree": 4, "disagree": 0}, "on_each_pair's_order": {"agree": 1, "disagree": 0, "too_close_to_tell": 5}}, "HSE06 against r²SCAN": {"on_each_member's_sign": {"agree": 4, "disagree": 0}, "on_each_pair's_order": {"agree": 1, "disagree": 0, "too_close_to_tell": 5}, "mean_difference": 0.075, "mean_absolute_difference_as_percent_of_the_mean_size": 1.8, "mean_absolute_difference_in_changes_between_members_as_percent_of_their_mean_size": null}, "DD-PBE0 against r²SCAN": {"on_each_member's_sign": {"agree": 4, "disagree": 0}, "on_each_pair's_order": {"agree": 1, "disagree": 0, "too_close_to_tell": 5}, "mean_difference": 0.05, "mean_absolute_difference_as_percent_of_the_mean_size": 2.0, "mean_absolute_difference_in_changes_between_members_as_percent_of_their_mean_size": null}, "HISS against r²SCAN": {"on_each_member's_sign": {"agree": 4, "disagree": 0}, "on_each_pair's_order": {"agree": 1, "disagree": 0, "too_close_to_tell": 5}, "mean_difference": -0.5, "mean_absolute_difference_as_percent_of_the_mean_size": 4.4, "mean_absolute_difference_in_changes_between_members_as_percent_of_their_mean_size": null}, "HSE06, relaxed against r²SCAN": {"on_each_member's_sign": {"agree": 4, "disagree": 0}, "on_each_pair's_order": {"agree": 1, "disagree": 0, "too_close_to_tell": 5}, "mean_difference": 0.175, "mean_absolute_difference_as_percent_of_the_mean_size": 2.6, "mean_absolute_difference_in_changes_between_members_as_percent_of_their_mean_size": null}}}]}